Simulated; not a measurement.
{"formula": "Sr8Al7", "space_group": "P2_13", "property": "vacancy", "of": {"defect": "Sr vacancy", "site": ["Sr", "12b", 0.051, 0.7554, 0.1919], "charge": 0}, "method": {"name": "r²SCAN supercell, relaxed in a fixed cell", "program": "dft", "known_error": "In 25 pure metals the vacancy's energy was 0.3 eV from the measured one on average and up to 1.1 eV off; no alloy or metallic compound was checked, and of magnetic compounds only two oxides, whose O vacancies were 0.3 and 0.9 eV too high."}, "notes": ["It is in a ferromagnetic supercell of 60 atoms that repeats every 12.8 Å.", "In the compound the chemical potential of Sr is at most its element's, and wherever it is lower, the vacancy costs less by as much.", "An element's sites are numbered in the order in which the structure lists them."], "caution": "The crystal's structure or ground state is in some doubt; see the notes after the results.", "structure": {"cell": {"a": 12.759}, "sites": [["Sr", "4a", 0.065, 0.065, 0.065], ["Sr", "4a", 0.4366, 0.4366, 0.4366], ["Sr", "12b", 0.0467, 0.7719, 0.6877], ["Sr", "12b", 0.051, 0.7554, 0.1919], ["Al", "4a", 0.8193, 0.8193, 0.8193], ["Al", "12b", 0.0004, 0.3314, 0.0629], ["Al", "12b", 0.0052, 0.3263, 0.5583]], "relaxed_in": "r²SCAN", "starting_structure": "a calculated one from the Materials Project"}, "values": {"formation_energy_with_its_atom_put_in_its_element_eV": 1.84, "the_same_with_no_atom_moved_eV": 2.08, "element_as": "fcc Sr (space group Fm-3m, ferromagnetic in r²SCAN, unlike the real metal; the moments lower that metal by about 8 meV per Sr atom)", "change_of_net_moment_muB": -1.2}, "ground_state": {"method": "r²SCAN", "program": "dft", "energy_above_hull_meV_per_atom": 0, "magnetic_order": "ferromagnetic", "kind_of_order_is_decided_in_this_method": false}, "notes_on_the_results": {"notes": ["Of the sites that DFT relaxed, the cheapest is Sr4.", "Relaxing moves the nearest atoms: 5 Al by between 0.01 Å inwards and 0.19 Å outwards.", "A learned potential (PET-OMat) gave DFT its first guesses, and found no other low minimum by pushing the atoms around this vacancy. Also relaxed: Sr3, 0.16 eV higher (its largest move is Sr's 0.27 Å); Sr2, 0.30 eV higher (its largest move is Sr's 0.17 Å); Sr1, 0.61 eV higher (its largest move is Al's 0.15 Å). That comparison is only on the relaxation's coarser k-points.", "The remaining notes are on the crystal's structure and ground state.", "The magnetic order is undecided, since a rougher run with opposed spins, which are slight within the atomic spheres, ended near or below parallel spins and wasn't followed up. DFT often gives a metal weak moments that the real one lacks, so this one's may not be real."]}, "run_times": {"this_property": ["The learned potential PET-OMat, relaxations of a supercell with a vacancy (59 atoms, 4 defect positions): 89 s on 16 vCPUs (AMD EPYC).", "r²SCAN relaxation in a fixed cell, 5 runs (3×3×3 k-mesh, spin-polarised): from 97 s (59 atoms, 4 steps) to 5.0 min (59 atoms, 5 steps) on 16 vCPUs (AMD EPYC), summing to 18 min.", "r²SCAN single point, 7 runs (spin-polarised): from 52 s (60 atoms, 3×3×3 k-mesh) to 13 min (59 atoms, 5×5×5 k-mesh) on 16 vCPUs (AMD EPYC), summing to 25 min.", "Together these used 12 vCPU-hours.", "Its runs, timed or not, include those on the perfect crystal, but not any shared ones behind its element's energy."]}}